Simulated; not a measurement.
{"formula": "NbS", "space_group": "Cm", "property": "relaxed structure and formation energy", "method": {"name": "r²SCAN", "program": "dft", "known_error": "On compounds other than oxides and halides in our tests, it missed measured formation enthalpies by 0.06 eV per atom and volumes by 1.6% on average. Its competing phases and elements may have used any of our builds. Put on one zero, their energies agreed within 0.13 meV per atom in nine of ten, but about one magnetic run in fifty ended in another state."}, "notes": ["A learned potential took the relaxation's first steps, and DFT finished it. No distortion of lower symmetry was looked for, except any that an order of spins or orbitals brings, so the crystal may be unstable against one.", "The hull is built from a list of measured and predicted phases of these elements, in the same method. Most of those were relaxed by a learned potential and then loosely by DFT, which in a few left the potential's cell as it was.", "In our tests the cohesive energies of 22 transition metals missed by 0.4 eV per atom on average, and a compound carries its elements' errors in proportion.", "The states at the Fermi level are averaged over about 0.1 eV.", "A label such as Nb1 counts that element's sites, in the structure's order.", "The formation energy is relative to bcc Nb and orthorhombic S₈."], "values": {"formation_energy_eV_per_atom": -1.059, "energy_above_hull_meV_per_atom": 92, "cohesive_energy_eV_per_atom": 5.75, "band_gap_eV": 0.0, "states_at_fermi_level_per_eV_per_atom": 0.18, "unenhanced_sommerfeld_coefficient_mJ_per_K2_per_mol_of_atoms": 0.42, "density_g_per_cm3": 6.2, "volume_Å3_per_atom": 16.73, "magnetic_order": "none", "dimensions_of_bonding": 3, "is_polar": true, "nearest_neighbours_Å": {"Nb–S": 2.44}, "neighbours": {"Nb1": "5 S at 2.44 to 2.59 Å and 7 Nb at 3.13 to 3.34 Å", "Nb2": "5 S (2 at 2.47, 2 at 2.49 and 1 at 2.56 Å) and 7 Nb at 3.13 to 3.34 Å", "S1": "5 Nb at 2.47 to 2.59 Å", "S2": "5 Nb (1 at 2.44, 2 at 2.49 and 2 at 2.54 Å)"}, "lowest_mixture_of_other_formulas": [{"formula": "Nb3S4", "space_group": "P6_3/m", "share_of_atoms": 0.768, "formation_energy_eV_per_atom": -1.303, "structure_is_from": "the Materials Project"}, {"formula": "Nb14S5", "space_group": "Pnma", "share_of_atoms": 0.232, "formation_energy_eV_per_atom": -0.649, "structure_is_from": "the Materials Project"}], "energy_above_that_mixture_meV_per_atom": 92}, "measured": ["Measured on NbS (P-6m2): volume 15.55 Å³/atom (diffraction)."], "structure": {"cell": {"a": 8.633, "b": 3.26, "c": 4.904, "beta": 104.12}, "sites": [["Nb", "2a", 0, 0, 0], ["Nb", "2a", 0.3593, 0, 0.4496], ["S", "2a", 0.0802, 0, 0.5444], ["S", "2a", 0.7318, 0, 0.0793]], "relaxed_in": "r²SCAN", "before_relaxation": {"source": "a calculated one from the Alexandria database", "space_group": "Cm", "cell": {"a": 8.682, "b": 3.251, "c": 4.924, "beta": 104.17}, "sites": [["Nb", "2a", 0, 0, 0], ["Nb", "2a", 0.3586, 0, 0.448], ["S", "2a", 0.0814, 0, 0.5453], ["S", "2a", 0.7313, 0, 0.0738]]}}, "notes_on_the_results": {"notes": ["Through its 5 S, Nb1 shares a face with 1 Nb, edges with 2 Nb, and corners with 13 Nb (Nb–S–Nb 78 to 149°). Through its 5 S, Nb2 shares a face with 1 Nb, edges with 4 Nb, and corners with 9 Nb (Nb–S–Nb 78 to 136°).", "Another structure of this formula, a measured one (COD 1539266) in space group P6_3/mmc, lies 13 meV per atom below the crystal. That structure has a formation energy of −1.073 eV per atom and 15.6 Å³ per atom, and is listed with 4 atoms in its primitive cell. On its own mesh of k-points, that structure's gap is zero in r²SCAN.", "No lower state came from starting with parallel spins.", "It has no gap, as the valence and conduction bands overlap, by at least 0.23 eV."]}, "run_times": {"relaxation_and_ground_state": ["The learned potential PET-MAD, first guess at the structure, which DFT may not use (4 atoms): 17 s on 4 vCPUs (AMD EPYC).", "r²SCAN single point, 4 runs (4 atoms): from 9 s (512 k-points, light settings) to 18 s (512 k-points, spin-polarised, light settings) on 4 vCPUs, summing to 52 s.", "r²SCAN relaxation, 2 runs (4 atoms): 22 s (576 k-points, 7 steps) and 27 s (3,240 k-points, 6 steps) on 16 vCPUs.", "r²SCAN single point with band energies, 2 runs (4 atoms, 672 k-points): 10 s (bands at 873 k-points) and 20 s (bands at 3,194 k-points) on 16 vCPUs (AMD EPYC).", "r²SCAN single point with band energies, 2 runs (4 atoms, 672 k-points): 10 s (bands at 69 k-points) and 11 s (bands at 20 k-points) on 4 vCPUs (Intel Xeon).", "Together these used 27 vCPU-minutes."]}}